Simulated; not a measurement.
{"formula": "BaAs", "space_group": "P-6m2", "property": "refractive index and optical absorption", "method": {"name": "r²SCAN+rVV10 by independent particles, moved to HSE06's gap, without excitons, local fields, phonons or spin–orbit coupling", "program": "dft", "known_error": "In our tests on 54 crystals with direct gaps over 1.2 eV, it missed the refractive index measured below the gap by 3% on average, while Abbe numbers were about a quarter too high, and absorption near the edge was often only half the measured."}, "notes": ["Local fields, which are strong in a molecule or a molecular ion, would lower the index most along its bonds, and can halve the birefringence."], "caution": "Some of these results are doubtful; see the notes after them.", "structure": {"cell": {"a": 5.155, "c": 6.227}, "sites": [["Ba", "1a", 0, 0, 0], ["Ba", "1d", "1/3", "2/3", 0.5], ["As", "2i", "2/3", "1/3", 0.2093]], "relaxed_in": "r²SCAN+rVV10", "starting_structure": "a calculated one from the Alexandria database"}, "values": {"refractive_index_at_long_wavelengths": 2.78, "electronic_permittivity": 7.81, "refractive_index_at_589_nm": 3.11, "refractive_index_at_589_nm_by_polarisation": {"across c": 2.84, "along c": 3.64}, "birefringence_at_long_wavelengths": 0.694, "birefringence_at_589_nm": 0.802, "abbe_number": null, "onset_of_direct_absorption_at_1_per_μm_eV": 1.49, "onset_above_band_gap_eV": 0.61, "onset_of_direct_absorption_at_10_per_μm_eV": 2.37, "direct_absorption_at_589_nm_per_μm": 6.6, "efficiency_of_an_ideal_solar_cell_0.5_μm_thick_by_direct_absorption_percent": 15.7}, "ground_state": {"method": "r²SCAN+rVV10", "program": "dft", "energy_above_hull_meV_per_atom": 49, "magnetic_order": "none"}, "notes_on_the_results": {"notes": ["Every transition is moved up by 0.45 eV, which makes the least direct gap 1.44 eV, as in HSE06. The band gap in HSE06 is 0.88 eV, and without phonons nothing is absorbed between the two.", "The transition across r²SCAN+rVV10's least direct gap, at M, is weak: its Kane energy 2|p|²/m is 0.14 eV, as a mean over polarisations (0.00 across c and 0.42 along c). The first transition at that point whose mean Kane energy is 1 eV or more lies 2.83 eV higher.", "Some polarisation reaches 1 per μm at 1.44 eV, and at 1.75 eV all of them do, a spread of 0.31 eV. By axis, it is first reached at 1.75 eV across c and 1.44 eV along c.", "Up to 8 eV, the mean ε₂, smoothed by 0.1 eV, has peaks of 11 at 3.0 eV, 12 at 4.4 eV, 5.9 at 6.3 eV and 4.6 at 7.8 eV.", "Light of 589 nm lies above the direct gap, so the index there is the real part of a complex one, which we haven't tested and which can change fast with the wavelength. The mean index rises by 0.3022 from 656 to 486 nm, for an Abbe number of 7.0, which doesn't count, since the crystal absorbs at or near those wavelengths.", "The mean indices, the absorption, its onsets and the efficiency are from n and k averaged over the three principal polarisations, whose permittivities are the eigenvalues of the complex tensor. The electronic permittivity is the mean of those eigenvalues in the static limit, and so needn't be the mean index squared. At 589 nm the three polarisations have indices of 2.84, 2.84 and 3.64, and coefficients 4πk/λ of 2.1, 2.1 and 16 per μm. Where the polarisations differ much, a real film or powder can be far from their mean, depending on its grains' size and orientation.", "Sunlight (AM1.5G) offers 52.1 mA/cm² above the band gap of 0.88 eV, of which a film 500 nm thick on a mirror, with no reflection at its front, absorbs 29.3 by direct transitions. With only the radiative loss of a perfect absorber with that gap, a film's efficiency would be 15.7%. With so indirect a gap a real film also absorbs with a phonon's help, as silicon does, and could be far more efficient.", "The onsets share the error of HSE06's gap. In our tests on 27 semiconductors to which it gave under 1 eV, HSE06 missed the measured gap by 0.2 eV on average.", "The remaining notes are on the crystal's structure and ground state.", "Another structure of this formula, one built by analogy with a form of SrAs, in space group P-62m, lies 48 meV per atom below the crystal.", "In r²SCAN+rVV10, a gap as narrow as this crystal's is often half the real one, or less."]}, "run_times": {"this_property": ["HSE06 single point with band energies (4 atoms, 135 k-points, bands at 4 k-points): 22 s on 16 vCPUs (Intel Xeon).", "r²SCAN+rVV10 single point with independent-particle optics (4 atoms, 294 k-points, 61 bands, k·p interpolation between the k-points): 60 s on 4 vCPUs (Intel Xeon).", "r²SCAN+rVV10 single point with independent-particle optics (4 atoms, 294 k-points, 1 k-point for the optics, 18 empty bands): 29 s on 4 vCPUs (Intel Xeon).", "Together these used 12 vCPU-minutes."]}}